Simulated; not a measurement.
{"material": "amorphous SiO₂/largely crystalline HfO₂ with an oxide layer of 50% Ta and 50% Zr, at 10.9×10¹⁴ cations/cm²", "family": "thinner and thicker dipole layers between amorphous silica and largely crystalline hafnia", "design": {"dopant": "Ta", "codopant": "Zr", "share": 50, "cations": 12}, "added_cations_1e14_per_cm2": {"Ta": 5.44, "Zr": 5.44}, "method": "Learned potentials made this structure. NEP89 quenched the two films, and PET-MAD relaxed them, and then, with every mass set to 25 u, melted the middle of the stack at 5000 K, held it at 3200 K for 4.5 ps, cooled it to 1400 K in 9 ps and then to 100 K, and relaxed it. r²SCAN at 500 eV (PAW, Γ point, dipole correction) then relaxed it for up to 12 steps, towards 0.12 eV/Å. Atoms tagged 0 stayed where the potentials put them, and those tagged 2 moved as one body. The undoped stacks' and crystalline oxides' values were calculated beforehand in the DFT code, with the same PAW files. A threshold shift is the vacuum step of a blank, which is the same stack with a layer of HfO₂, less this stack's. The blank's layer has as many cations as this one. What HSE06 adds to the blank is taken from a blank with eight. No cell was tested for whether bonds still join the silica to the hafnia.", "check_against_measurements": "At this dose the method failed its check. With La, Al and Y, mean shifts from the blank were 0.37 V off, where predicting no shift gives 0.29, though the three came out in the measured order. From the stack with no layer, which wasn't the check's zero, they were 0.20 V off. The measured values were interpolated or scaled from other doses, and the other elements and quantities are unchecked at this one. Measured with Ta alone, in other stacks: about +0.1 V from a cap of unknown dose (Sato et al., VLSI Symposium 2008). No measured shift was compared for Zr.", "limits": "There is no silicon channel, gate metal or fixed charge, and the layer was put at the interface by hand. The potentials have no explicit long-range electrostatics. PET-MAD's energies favour large dipoles more than r²SCAN's do, so it probably exaggerates differences between layers. The slab's free faces can set its gap. The melt's height is fixed by an assumed volume for each oxide, which the added thickness mostly repeats.", "note": "This is one small glass. Its step scatters from glass to glass by 0.6 to 1.2 V, depending on the layer, so only the mean of many is a prediction. A state's shares are as the DFT code divides it among the atoms, and another division would give other shares.", "zero_of_the_shifts": "The blank only adds HfO₂ to HfO₂, which should shift nothing, yet its vacuum step lies 0.41 ± 0.05 V from that of the stack with no layer, for an unknown cause. So the zero of these shifts is unsure by about that much, and those from the blank were mostly more negative than the measured ones. This layer's mean shift is negative from the blank and positive from the stack with no layer, so the calculation doesn't show which way it moves a threshold.", "threshold_shift_of_all_cells_V": {"mean": -0.177, "standard_error": 0.065, "cells": 128, "mean_from_the_stack_with_no_layer": 0.232}, "r2SCAN": {"vacuum_step_hafnia_less_silica_eV": -0.867, "slab_gap_eV": 3.638, "highest_filled_state_shares": {"Si": 0.0, "O": 0.95, "Hf": 0.05, "Ta": 0.0, "Zr": 0.0}, "lowest_empty_state_shares": {"Si": 0.01, "O": 0.33, "Hf": 0.02, "Ta": 0.41, "Zr": 0.23}, "threshold_shift_V": -1.209, "largest_force_left_eV_per_angstrom": 0.099, "dopants": {"Ta": {"effective_coordination_number": 4.82, "oxygen_bond_angstrom": 1.928, "share_of_its_oxygens_on_Si": 0.25, "share_of_its_oxygens_on_Hf": 0.32}, "Zr": {"effective_coordination_number": 5.2, "oxygen_bond_angstrom": 2.079, "share_of_its_oxygens_on_Si": 0.33, "share_of_its_oxygens_on_Hf": 0.3}}, "Si_O_Si_bridges": 41, "oxygens_on_one_Si": 14, "O_O_bonds": 0}, "structure_from_the_learned_potentials": {"cell_angstrom": [10.5, 10.5, 31.0], "elements": "Si Si Si O O Si O Si O O O O O Si O Si O Si O O O Si O O Si O O O O O Si Si Si O Si Si O Si O O O O Si O Si O O O O O Si Si O O O Si Si O O O Si O O Si O O O O O O O O Hf O O O Hf O O O O O O O O O O O Hf Hf O O O O Hf O Hf Hf Hf Hf Hf O O O O Hf O Hf O Hf Hf O O O O Hf O O Hf O Hf Hf Hf O O Hf Hf O Hf Hf O O O O Hf O O O O O O O O O O Ta O Zr Zr O Ta Ta O O O O O O O O O O O O Ta O O Ta O O O Zr O Zr O O Zr O O Ta O Zr O", "tags": "100000100111101010100010000011111100110000011010001111111110111101101000122212212212222111111221112121211212122211211122211221112212212111221221111111111111111111111111111111111111111", "positions_angstrom": [[4.291, 7.342, 11.618], [4.351, 6.326, 8.842], [2.448, 8.462, 7.993], [2.838, 4.144, 6.153], [7.627, 9.33, 5.295], [5.653, 1.527, 7.742], [4.842, 0.979, 9.032], [7.677, 0.293, 5.989], [6.146, 0.677, 6.423], [0.934, 5.171, 12.275], [4.888, 8.696, 10.887], [4.116, 6.252, 10.443], [8.671, 10.488, 14.754], [7.079, 5.138, 6.095], [3.836, 9.608, 13.224], [1.261, 4.443, 6.402], [2.16, 1.817, 8.765], [0.442, 7.311, 6.343], [2.75, 7.31, 12.267], [1.574, 8.473, 6.609], [0.241, 3.421, 5.601], [9.214, 2.897, 5.918], [8.609, 4.732, 11.868], [8.537, 1.519, 5.258], [8.112, 7.9, 5.925], [5.745, 7.101, 8.683], [7.882, 7.853, 7.546], [10.353, 6.924, 7.794], [0.174, 3.254, 10.281], [5.849, 5.547, 16.827], [0.041, 7.601, 9.257], [8.88, 10.068, 10.282], [8.947, 6.155, 11.18], [10.326, 6.428, 10.336], [7.291, 6.694, 8.535], [4.309, 4.074, 6.831], [5.472, 0.589, 11.741], [6.142, 9.67, 11.284], [3.362, 9.729, 8.341], [4.557, 2.524, 7.143], [8.149, 4.062, 5.533], [8.451, 0.153, 7.407], [8.473, 1.536, 8.275], [9.566, 8.86, 9.49], [3.263, 0.642, 9.238], [7.405, 5.312, 7.687], [1.513, 8.265, 9.311], [3.285, 7.091, 7.907], [7.002, 2.208, 8.345], [9.685, 7.836, 5.491], [3.313, 9.453, 17.523], [1.152, 3.741, 11.525], [7.834, 6.52, 10.033], [1.692, 6.74, 14.388], [2.429, 3.814, 10.454], [1.929, 1.653, 13.712], [3.942, 0.419, 12.215], [9.115, 1.047, 9.67], [2.284, 2.283, 15.201], [4.376, 4.826, 8.266], [2.124, 5.957, 13.06], [5.254, 7.138, 12.895], [3.553, 1.78, 13.145], [1.446, 3.289, 9.2], [0.984, 4.418, 8.022], [3.015, 0.422, 10.862], [10.49, 8.761, 14.686], [9.368, 2.627, 7.515], [1.12, 2.631, 12.728], [7.318, 6.586, 5.36], [1.026, 5.926, 5.765], [5.529, 4.662, 5.905], [1.028, 10.27, 21.565], [3.719, 6.51, 23.919], [6.206, 1.263, 25.678], [3.719, 10.009, 23.921], [6.307, 2.915, 21.638], [6.248, 6.51, 23.721], [1.001, 6.506, 23.742], [0.489, 7.666, 19.65], [6.205, 4.761, 25.676], [3.406, 1.256, 25.739], [4.895, 1.163, 21.962], [8.646, 8.257, 25.742], [0.96, 4.756, 25.698], [6.206, 8.266, 25.671], [8.975, 3.003, 23.927], [8.403, 6.626, 20.269], [4.046, 8.213, 20.393], [3.883, 4.954, 20.52], [10.312, 10.118, 20.11], [2.118, 4.406, 21.235], [5.161, 8.347, 22.06], [6.248, 10.017, 23.717], [2.257, 6.507, 25.322], [0.016, 8.228, 22.038], [0.877, 6.293, 21.359], [9.152, 8.565, 20.442], [10.093, 1.254, 24.222], [8.672, 4.576, 19.654], [7.498, 10.008, 25.306], [8.196, 5.538, 15.021], [1.002, 10.008, 23.741], [8.114, 10.367, 17.074], [5.066, 4.748, 22.123], [2.257, 3.005, 25.322], [2.812, 6.764, 20.945], [10.09, 4.754, 24.224], [7.711, 8.43, 21.919], [7.498, 6.507, 25.309], [2.257, 10.007, 25.322], [8.975, 10.005, 23.925], [2.006, 1.629, 20.865], [2.879, 9.736, 20.939], [6.25, 3.006, 23.719], [0.556, 3.021, 21.471], [4.806, 9.954, 17.23], [10.354, 1.274, 22.217], [7.498, 3.004, 25.308], [3.406, 8.257, 25.738], [4.837, 4.759, 24.202], [7.512, 6.546, 16.607], [6.767, 6.546, 21.628], [1.003, 3.001, 23.74], [3.721, 3.008, 23.923], [6.5, 10.132, 21.609], [3.72, 1.14, 20.056], [5.365, 6.56, 20.205], [4.836, 8.261, 24.2], [4.838, 1.259, 24.202], [4.293, 7.722, 15.365], [0.962, 8.258, 25.699], [8.644, 4.754, 25.74], [7.258, 7.979, 14.996], [10.091, 8.257, 24.224], [6.41, 1.439, 17.703], [9.635, 2.97, 20.149], [10.207, 4.826, 22.126], [0.962, 1.258, 25.699], [8.648, 1.253, 25.74], [5.194, 10.056, 19.826], [8.976, 6.506, 23.93], [3.404, 4.758, 25.737], [0.246, 5.288, 19.562], [1.498, 0.141, 13.702], [6.524, 9.953, 18.191], [2.53, 0.104, 18.398], [8.855, 8.938, 13.325], [5.406, 3.419, 17.776], [9.375, 10.058, 11.813], [9.762, 9.777, 16.207], [5.628, 8.543, 14.271], [5.748, 4.155, 13.516], [3.975, 4.939, 18.495], [8.993, 5.668, 17.732], [4.849, 2.988, 20.122], [1.736, 6.279, 17.2], [2.392, 9.29, 16.199], [6.849, 9.148, 12.656], [7.966, 2.579, 14.56], [0.441, 0.594, 16.687], [3.184, 4.741, 13.249], [7.456, 1.35, 21.594], [3.538, 8.03, 18.317], [1.986, 1.782, 17.146], [6.777, 8.157, 17.724], [8.94, 7.226, 12.388], [0.193, 6.58, 18.129], [5.853, 10.373, 14.788], [3.662, 2.191, 18.076], [9.765, 8.149, 17.262], [7.759, 4.292, 13.653], [5.378, 2.658, 15.703], [7.038, 1.207, 15.639], [7.615, 9.778, 19.782], [7.472, 4.564, 21.358], [2.161, 8.728, 14.328], [7.26, 9.809, 10.161], [7.065, 3.889, 18.692], [4.237, 3.553, 14.37], [1.05, 3.051, 17.821], [3.8, 6.243, 16.92], [3.659, 4.601, 15.785]]}, "structure_after_r2SCAN": {"cell_angstrom": [10.5, 10.5, 31.0], "elements": "Si Si Si O O Si O Si O O O O O Si O Si O Si O O O Si O O Si O O O O O Si Si Si O Si Si O Si O O O O Si O Si O O O O O Si Si O O O Si Si O O O Si O O Si O O O O O O O O Hf O O O Hf O O O O O O O O O O O Hf Hf O O O O Hf O Hf Hf Hf Hf Hf O O O O Hf O Hf O Hf Hf O O O O Hf O O Hf O Hf Hf Hf O O Hf Hf O Hf Hf O O O O Hf O O O O O O O O O O Ta O Zr Zr O Ta Ta O O O O O O O O O O O O Ta O O Ta O O O Zr O Zr O O Zr O O Ta O Zr O", "tags": "100000100111101010100010000011111100110000011010001111111110111101101000122212212212222111111221112121211212122211211122211221112212212111221221111111111111111111111111111111111111111", "positions_angstrom": [[4.198, 7.392, 11.584], [4.351, 6.326, 8.842], [2.448, 8.462, 7.993], [2.838, 4.144, 6.153], [7.627, 9.33, 5.295], [5.653, 1.527, 7.742], [4.826, 0.988, 9.025], [7.677, 0.293, 5.989], [6.146, 0.677, 6.423], [0.836, 5.207, 12.227], [4.798, 8.735, 10.832], [4.083, 6.266, 10.434], [8.532, 10.573, 14.682], [7.079, 5.138, 6.095], [3.751, 9.673, 13.168], [1.261, 4.443, 6.402], [2.145, 1.836, 8.722], [0.442, 7.311, 6.343], [2.635, 7.372, 12.172], [1.574, 8.473, 6.609], [0.241, 3.421, 5.601], [9.214, 2.897, 5.918], [8.59, 4.746, 11.838], [8.537, 1.519, 5.258], [8.112, 7.9, 5.925], [5.745, 7.101, 8.683], [7.882, 7.853, 7.546], [10.353, 6.924, 7.794], [0.13, 3.252, 10.233], [5.693, 5.727, 16.842], [0.024, 7.63, 9.249], [8.82, 10.07, 10.275], [8.933, 6.174, 11.172], [10.308, 6.466, 10.333], [7.291, 6.694, 8.535], [4.309, 4.074, 6.831], [5.399, 0.636, 11.685], [6.054, 9.71, 11.222], [3.362, 9.729, 8.341], [4.557, 2.524, 7.143], [8.149, 4.062, 5.533], [8.451, 0.153, 7.407], [8.473, 1.536, 8.275], [9.542, 8.884, 9.478], [3.241, 0.658, 9.205], [7.405, 5.312, 7.687], [1.5, 8.284, 9.3], [3.285, 7.091, 7.907], [7.002, 2.208, 8.345], [9.685, 7.836, 5.491], [3.12, 9.638, 17.438], [1.073, 3.774, 11.489], [7.822, 6.541, 10.029], [1.571, 6.817, 14.305], [2.38, 3.827, 10.452], [1.858, 1.722, 13.669], [3.87, 0.485, 12.171], [9.092, 1.05, 9.676], [2.208, 2.389, 15.135], [4.376, 4.826, 8.266], [2.021, 6.03, 12.984], [5.117, 7.21, 12.891], [3.47, 1.843, 13.083], [1.427, 3.288, 9.189], [0.984, 4.418, 8.022], [2.951, 0.46, 10.817], [10.364, 8.858, 14.643], [9.368, 2.627, 7.515], [1.026, 2.685, 12.697], [7.318, 6.586, 5.36], [1.026, 5.926, 5.765], [5.529, 4.662, 5.905], [0.773, 10.527, 21.46], [3.449, 6.779, 23.819], [5.936, 1.533, 25.578], [3.449, 10.279, 23.821], [6.055, 3.193, 21.532], [5.979, 6.78, 23.622], [0.732, 6.775, 23.643], [0.211, 7.868, 19.535], [5.935, 5.031, 25.576], [3.137, 1.526, 25.639], [4.635, 1.419, 21.865], [8.376, 8.527, 25.642], [0.691, 5.026, 25.599], [5.936, 8.536, 25.572], [8.706, 3.272, 23.827], [8.146, 6.874, 20.179], [3.8, 8.464, 20.303], [3.626, 5.205, 20.433], [10.085, 10.334, 19.988], [1.881, 4.682, 21.21], [4.914, 8.604, 21.965], [5.978, 10.286, 23.618], [1.988, 6.777, 25.222], [-0.233, 8.493, 21.936], [0.636, 6.55, 21.285], [8.906, 8.796, 20.347], [9.823, 1.524, 24.122], [8.44, 4.794, 19.658], [7.229, 10.278, 25.206], [7.99, 5.66, 14.992], [0.733, 10.278, 23.641], [7.957, 10.529, 17.001], [4.799, 5.008, 22.026], [1.988, 3.275, 25.222], [2.553, 7.023, 20.821], [9.82, 5.024, 24.124], [7.472, 8.688, 21.844], [7.229, 6.777, 25.209], [1.988, 10.277, 25.223], [8.705, 10.275, 23.825], [1.744, 1.876, 20.724], [2.638, 9.985, 20.874], [5.98, 3.276, 23.619], [0.334, 3.272, 21.392], [4.598, 10.167, 17.128], [10.109, 1.531, 22.117], [7.228, 3.274, 25.208], [3.136, 8.527, 25.638], [4.567, 5.029, 24.103], [7.348, 6.724, 16.569], [6.511, 6.818, 21.546], [0.733, 3.271, 23.64], [3.451, 3.278, 23.823], [6.256, 10.389, 21.524], [3.487, 1.369, 19.997], [5.113, 6.807, 20.12], [4.566, 8.53, 24.1], [4.568, 1.529, 24.102], [4.107, 7.893, 15.302], [0.692, 8.528, 25.599], [8.375, 5.024, 25.64], [7.126, 8.105, 14.926], [9.822, 8.527, 24.124], [6.264, 1.614, 17.608], [9.399, 3.186, 20.087], [9.938, 5.088, 22.016], [0.692, 1.528, 25.599], [8.378, 1.523, 25.641], [4.958, 10.286, 19.728], [8.706, 6.776, 23.83], [3.135, 5.028, 25.637], [0.043, 5.479, 19.507], [1.419, 0.214, 13.64], [6.311, 10.162, 18.109], [2.324, 0.276, 18.318], [8.716, 8.946, 13.322], [5.218, 3.603, 17.735], [9.272, 10.051, 11.814], [9.602, 9.914, 16.143], [5.481, 8.672, 14.224], [5.658, 4.217, 13.415], [3.747, 5.12, 18.41], [8.768, 5.78, 17.7], [4.564, 3.238, 20.055], [1.545, 6.457, 17.134], [2.19, 9.432, 16.129], [6.728, 9.182, 12.601], [7.916, 2.693, 14.513], [0.268, 0.765, 16.578], [3.098, 4.834, 13.159], [7.186, 1.614, 21.512], [3.352, 8.221, 18.231], [1.807, 1.933, 17.076], [6.577, 8.368, 17.618], [8.882, 7.239, 12.382], [-0.026, 6.721, 18.052], [5.74, 10.5, 14.713], [3.502, 2.351, 17.982], [9.492, 8.239, 17.14], [7.664, 4.394, 13.611], [5.284, 2.826, 15.645], [6.925, 1.353, 15.567], [7.372, 10.019, 19.709], [7.236, 4.842, 21.362], [2.036, 8.806, 14.277], [7.198, 9.828, 10.116], [6.805, 4.021, 18.793], [4.145, 3.667, 14.304], [0.884, 3.219, 17.733], [3.605, 6.401, 16.857], [3.575, 4.765, 15.688]]}, "run_times": ["melt and quench of 2 cells with the learned potential PET-MAD, 64 runs (183 atoms): 2,191 to 5,471 s each on 4 vCPUs (AMD EPYC, Intel Xeon).", "r²SCAN relaxation, 128 runs (183 atoms): 156 to 1,100 s each on 16 vCPUs (AMD EPYC, Intel Xeon).", "HSE06 single point, 4 runs (183 atoms): 549 to 808 s each on 16 vCPUs (AMD EPYC)."]}